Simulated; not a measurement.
{"formula": "HfZr12In3", "space_group": "P4/mmm", "property": "electric field gradients and quadrupole couplings", "method": {"name": "r²SCAN", "program": "dft", "known_error": "In our tests on 74 crystals, 83 quadrupole couplings of various elements lay typically 10% from the measured ones, and within 25% four times in five, though small ones can be far off."}, "notes": ["The gradients are for atoms at rest. Vzz is the tensor's principal value of largest size. A coupling is the size of eQVzz/h, for the isotope's tabulated quadrupole moment Q (Stone, IAEA, INDC(NDS)-0833, 2021). A site's number counts its element's sites in the structure's order.", "Spin–orbit coupling is left out, which can move the gradients at and beside Hf and In. In our tests it moved some heavy elements' by next to nothing, and Bi's in Bi₂Se₃ by over half."], "caution": "Some of these results are doubtful; see the notes after them.", "values": {"sites": {"Hf": {"Vzz_1e21_V_per_m2": -10.3, "asymmetry": 0.0, "isotope": "177Hf", "quadrupole_coupling_size_MHz": 842, "highest_NQR_line_MHz": 181}, "Zr1": {"Vzz_1e21_V_per_m2": 2.32, "asymmetry": 0.0, "isotope": "91Zr", "quadrupole_coupling_size_MHz": 9.88, "highest_NQR_line_MHz": 2.96}, "Zr2": {"Vzz_1e21_V_per_m2": -2.25, "asymmetry": 0.0, "isotope": "91Zr", "quadrupole_coupling_size_MHz": 9.58, "highest_NQR_line_MHz": 2.87}, "Zr3": {"Vzz_1e21_V_per_m2": -2.63, "asymmetry": 0.0, "isotope": "91Zr", "quadrupole_coupling_size_MHz": 11.2, "highest_NQR_line_MHz": 3.36}, "Zr4": {"Vzz_1e21_V_per_m2": -1.03, "asymmetry": 0.23, "isotope": "91Zr", "quadrupole_coupling_size_MHz": 4.39, "highest_NQR_line_MHz": 1.3}, "Zr5": {"Vzz_1e21_V_per_m2": -3.12, "asymmetry": 0.04, "isotope": "91Zr", "quadrupole_coupling_size_MHz": 13.3, "highest_NQR_line_MHz": 3.98}, "In1": {"Vzz_1e21_V_per_m2": 0.22, "asymmetry": 0.0, "Vzz_axis": "along c", "isotope": "115In", "quadrupole_coupling_size_MHz": 4.16, "highest_NQR_line_MHz": 0.693}, "In2": {"Vzz_1e21_V_per_m2": 2.3, "asymmetry": 0.0, "Vzz_axis": "along c", "isotope": "115In", "quadrupole_coupling_size_MHz": 42.9, "highest_NQR_line_MHz": 7.15}}}, "structure": {"cell": {"a": 4.482, "c": 17.985}, "sites": [["Hf", "1a", 0, 0, 0], ["Zr", "1c", 0.5, 0.5, 0], ["Zr", "1d", 0.5, 0.5, 0.5], ["Zr", "2h", 0.5, 0.5, 0.2546], ["Zr", "4i", 0, 0.5, 0.1255], ["Zr", "4i", 0, 0.5, 0.3765], ["In", "1b", 0, 0, 0.5], ["In", "2g", 0, 0, 0.2517]], "relaxed_in": "r²SCAN", "starting_structure": "a calculated one from the Alexandria database"}, "ground_state": {"method": "r²SCAN", "program": "dft", "energy_above_hull_meV_per_atom": 24, "magnetic_order": "none"}, "notes_on_the_results": {"notes": ["At In1, a coarser mesh of k-points changes the gradient by 22%.", "By Löwdin's projections, In1's p orbital along the axis of Vzz holds 0.90 electrons, and the two across it 0.90 each on average; In2's p orbital along the axis of Vzz holds 0.88 electrons, and the two across it 0.92 each on average. These counts move charge from anions to cations, so they compare only between sites with like neighbours, and to about 0.03 electron. In our tests an imbalance of under 0.2 electron followed the gradient poorly.", "At Hf, Zr1, Zr2, Zr3, Zr4 and Zr5, a coarser mesh of k-points may change the gradient by up to a quarter, or by 0.04 × 10²¹ V/m² where it is small."]}, "run_times": {"this_property": ["r²SCAN single point with electric field gradients (16 atoms, 512 k-points): 20 s on 16 vCPUs (AMD EPYC).", "r²SCAN single point with electric field gradients (16 atoms, 256 k-points): 40 s on 4 vCPUs (AMD EPYC).", "r²SCAN single point (16 atoms, 676 k-points): 31 s on 16 vCPUs (AMD EPYC).", "Together these used 16 vCPU-minutes."]}}